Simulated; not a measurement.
{"formula": "In2Si2O7", "space_group": "C2/m", "property": "lattice thermal conductivity", "of": {"temperature_K": 600}, "method": {"name": "the phonons' Boltzmann equation with three-phonon, four-phonon and isotope scattering, and wave-like tunnelling between branches, on forces from r²SCAN", "program": "The DFT code, phono3py 4.13 and FourPhonon 1.3, with our own scripts for the force constants", "known_error": "In our test of r²SCAN near 300 K on 44 crystals that are bonded in three dimensions, it lay typically 13% above single crystals' measured values and 50% above polycrystals', and one in ten was off by a factor of 2."}, "notes": ["The conductivity is a mean over directions, for the perfect lattice as it is at 0 K, whether or not that survives to this temperature.", "The force constants were fitted to the forces in 128 randomly displaced supercells, with Born charges found by perturbation theory with r²SCAN.", "The strongest bonds set the cubic forces' share, which says little of a loosely held atom.", "The carriers' medians are weighted by the heat that each mode carries, and that of the free path needn't be the product of the other two. These medians follow whichever modes still carry the heat, so more scattering can raise them.", "Branches are counted from the lowest at each wavevector.", "The phonons' mesh has 770 wavevectors, and a listed mode's share of the heat is that of all its equivalent wavevectors together. The modes nearest Γ also stand for the longer waves that the mesh misses, so their shares, and those of the lowest frequencies, depend on the mesh. The four-phonon rates are sampled at random, so the lifetime and share of a mode that is scattered mostly that way can be far off.", "Tunnelling between branches is in the conductivity, and is left out of the shares of the heat and of the medians. Tunnelling isn't calculated again for any figure in grains, with one isotope or without four-phonon scattering.", "The grains' walls are taken to scatter every phonon.", "Wavevectors q are in the reciprocal axes of the conventional cell.", "The remaining notes are on the crystal's structure and ground state.", "The gap in r²SCAN is typically 20 to 30% too narrow, by our tests."], "values": {"conductivity_W_per_m_K": 4.5, "conductivity_by_axis_W_per_m_K": {"a": 4.5, "b": 3.9, "c": 4.9}, "isotopically_pure_conductivity_W_per_m_K": 4.5, "conductivity_in_100_nm_grains_W_per_m_K": 3.3, "lattice_thermal_diffusivity_mm2_per_s": 1.5, "isochoric_heat_capacity_MJ_per_m3_K": 3.04, "heat_carriers": {"median_free_path_nm": 25, "median_speed_km_per_s": 3.4, "median_lifetime_ps": 5.9, "percent_of_heat_capacity_that_carries_half_the_heat": 0.61}, "frequency_below_which_heat_is_carried_cm-1": {"50%": 71, "90%": 299}, "percent_of_heat_by_frequency_cm-1": {"0 to 50": 31, "50 to 100": 39, "100 to 150": 11, "150 to 200": 5, "200 to 250": 2, "250 to 300": 2, "300 to 350": 2, "350 to 400": 2, "400 to 450": 1, "450 to 500": 1, "over 500": 4}, "percent_of_heat_by_branch": {"1": 30, "2": 25, "3": 22, "4": 4, "5": 1, "6": 2, "7 to 33": 17}, "modes_that_carry_the_most_heat": [{"branch": 3, "at": "q = (0, 0, 1/11)", "equivalent_wavevectors": 2, "frequency_cm-1": 46, "speed_km_per_s": 6.9, "lifetime_ps": 35, "percent_of_heat": 5.3}, {"branch": 1, "at": "q = (0, 1/5, 1/11)", "equivalent_wavevectors": 4, "frequency_cm-1": 31, "speed_km_per_s": 3.1, "lifetime_ps": 52, "percent_of_heat": 3.3}, {"branch": 3, "at": "q = (0, 1/5, 0)", "equivalent_wavevectors": 2, "frequency_cm-1": 52, "speed_km_per_s": 6.5, "lifetime_ps": 18, "percent_of_heat": 3.1}, {"branch": 1, "at": "q = (1/7, 1/5, 0)", "equivalent_wavevectors": 4, "frequency_cm-1": 37, "speed_km_per_s": 3.5, "lifetime_ps": 35, "percent_of_heat": 2.9}, {"branch": 2, "at": "q = (1/7, 0, −1/11)", "equivalent_wavevectors": 2, "frequency_cm-1": 32, "speed_km_per_s": 3.6, "lifetime_ps": 63, "percent_of_heat": 2.8}, {"branch": 2, "at": "q = (0, 0, 1/11)", "equivalent_wavevectors": 2, "frequency_cm-1": 28, "speed_km_per_s": 4.2, "lifetime_ps": 33, "percent_of_heat": 1.9}, {"branch": 3, "at": "q = (0, 1/5, 1/11)", "equivalent_wavevectors": 4, "frequency_cm-1": 74, "speed_km_per_s": 6.6, "lifetime_ps": 6.2, "percent_of_heat": 1.8}, {"branch": 3, "at": "q = (1/7, 0, 0)", "equivalent_wavevectors": 2, "frequency_cm-1": 56, "speed_km_per_s": 7.5, "lifetime_ps": 8.3, "percent_of_heat": 1.8}], "heat_capacity_weighted_anharmonic_linewidth_percent_of_frequency": 3.9, "cubic_forces_at_classical_thermal_displacements_percent_of_harmonic": 19, "four_phonon_percent_of_heat_carrying_phonons_scattering": 17, "tunnelling_percent_of_conductivity": 11}, "structure": {"cell": {"a": 6.65, "b": 8.634, "c": 4.711, "beta": 102.82}, "sites": [["In", "4g", 0, 0.3078, 0], ["Si", "4i", 0.2201, 0, 0.4101], ["O", "2c", 0, 0, 0.5], ["O", "4i", 0.3897, 0, 0.7171], ["O", "8j", 0.2349, 0.1558, 0.2186]], "relaxed_in": "r²SCAN", "starting_structure": "a measured one from the Crystallography Open Database"}, "ground_state": {"method": "r²SCAN", "program": "dft", "energy_above_hull_meV_per_atom": 0, "magnetic_order": "none"}, "notes_on_the_results": {"notes": ["The conductivity would be 24% higher without four-phonon scattering, and unchanged in the relaxation-time approximation.", "Our own correction for the longest sound waves, which phono3py's mesh samples poorly, gives 14% of the conductivity.", "A separate calculation of its harmonic spectrum, by frozen waves, found no imaginary mode at its own wavevectors."]}, "run_times": {"this_property": ["Drawing of randomly displaced supercells: 2 s on 4 vCPUs (Intel Xeon).", "r²SCAN single point, 40 runs: from 8 s (55 atoms, 2×2×2 k-mesh) to 20 s (55 atoms, 9 k-points) on 16 vCPUs, summing to 8.3 min.", "r²SCAN single point, 92 runs: from 6 s (33 atoms, 2×2×2 k-mesh) to 41 s (55 atoms, 6 k-points) on 4 vCPUs, summing to 33 min.", "r²SCAN DFPT permittivity and Born charges with their ground state (11 atoms, 80 k-points, 128-point k-mesh for the field's response in a reduced basis): 43 s on 16 vCPUs (AMD EPYC).", "phono3py and FourPhonon, phonon Boltzmann transport with three-phonon scattering and randomly sampled four-phonon processes, after a fit of force constants to given forces (11 atoms, 770 three-phonon q-points): 6.1 min on 16 vCPUs (AMD EPYC).", "Together these used 6.2 vCPU-hours."]}}